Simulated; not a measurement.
{"formula": "LaMgPd4", "space_group": "F-43m", "property": "plasma frequency and Fermi velocity", "method": {"name": "r²SCAN", "program": "The DFT code and BoltzTraP2 26.3.1", "known_error": "In our tests on 28 metals, its plasma frequencies missed the measured ones by 13% in the median and were mostly too high, most of all in the magnets Fe and FeSn, at 1.7 and 2.6 times the measured."}, "notes": ["BoltzTraP2 interpolated the bands from 72 irreducible k-points. The sums over the Fermi surface are at 300 K, without spin–orbit coupling. The plasma frequency is Drude's, unscreened. All electrons are taken to have one mean free path λ, which isn't calculated. Correlations that make electrons heavier are left out."], "values": {"plasma_frequency_eV": 3.87, "rms_fermi_velocity_1e5_m_per_s": 4.88, "resistivity_times_mean_free_path_1e-16_ohm_m2": 16.6}, "structure": {"cell": {"a": 7.646}, "sites": [["La", "4a", 0, 0, 0], ["Mg", "4c", 0.25, 0.25, 0.25], ["Pd", "16e", 0.6241, 0.6241, 0.6241]], "relaxed_in": "r²SCAN", "starting_structure": "a calculated one from the Alexandria database"}, "ground_state": {"method": "r²SCAN", "program": "dft", "energy_above_hull_meV_per_atom": 86, "magnetic_order": "none"}, "notes_on_the_results": {"notes": ["On their own k-mesh, these sums have 0.45 states per eV and atom at the Fermi level."]}, "run_times": {"this_property": ["r²SCAN single point with band energies, 3 runs (6 atoms, 432 k-points): from 18 s (bands at 35 k-points) to 85 s (bands at 320 k-points) on 4 vCPUs (Intel Xeon), summing to 2.1 min.", "BoltzTraP2, band interpolation and Boltzmann transport, 2 runs (6 atoms, 6 bands): 5 s (35 irreducible k-points) and 5 s (72 irreducible k-points) on 4 vCPUs (AMD EPYC).", "Together these used 9.1 vCPU-minutes."]}}